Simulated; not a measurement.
{"material": "amorphous SiO₂/largely crystalline HfO₂ with an oxide layer of 50% Mg and 50% U", "family": "dipole layers between amorphous silica and largely crystalline hafnia", "design": {"dopant": "U", "codopant": "Mg", "share": 50}, "added_cations_1e14_per_cm2": {"Mg": 3.63, "U": 3.63}, "method": "Learned potentials made this structure. NEP89 quenched the two films, and PET-MAD relaxed them, and then, with every mass set to 25 u, melted the middle of the stack at 5000 K, held it at 3200 K for 4.5 ps, cooled it to 1400 K in 9 ps and then to 100 K, and relaxed it. r²SCAN at 500 eV (PAW, Γ point, dipole correction) then relaxed it for up to 12 steps, towards 0.12 eV/Å. Atoms tagged 0 stayed where the potentials put them, and those tagged 2 moved as one body. The undoped stacks' and crystalline oxides' values were calculated beforehand in the DFT code, with the same PAW files. A threshold shift is the vacuum step of a blank, which is the same stack with a layer of HfO₂, less this stack's.", "check_against_measurements": "This method missed its check: for six elements, differences between mean shifts were 0.32 V off, where 0.25 was allowed and predicting no change gives 0.44. That supports a large change's direction, and not its size. The other quantities are unchecked. No measured shift was compared for U.", "limits": "There is no silicon channel, gate metal or fixed charge, and the layer was put at the interface by hand. The potentials have no explicit long-range electrostatics. PET-MAD's energies favour large dipoles more than r²SCAN's do, so it probably exaggerates differences between layers. The slab's free faces can set its gap. The melt's height is fixed by an assumed volume for each oxide, which the added thickness mostly repeats.", "note": "This is one small glass. Its step scatters from glass to glass by 0.6 to 1.2 V, depending on the layer, so only the mean of many is a prediction. A state's shares are as the DFT code divides it among the atoms, and another division would give other shares.", "zero_of_the_shifts": "The blank only adds HfO₂ to HfO₂, which should shift nothing, yet its vacuum step lies 0.26 ± 0.05 V from that of the stack with no layer, for an unknown cause. So the zero of these shifts is unsure by about that much, and those from the blank were mostly more negative than the measured ones.", "threshold_shift_of_all_cells_V": {"mean": -0.366, "standard_error": 0.068, "cells": 126, "mean_from_the_stack_with_no_layer": -0.092}, "r2SCAN": {"vacuum_step_hafnia_less_silica_eV": 0.072, "slab_gap_eV": 0.274, "highest_filled_state_shares": {"O": 0.96, "Si": 0.0, "Hf": 0.04, "Mg": 0.0, "U": 0.0}, "lowest_empty_state_shares": {"O": 0.1, "Si": 0.0, "Hf": 0.0, "Mg": 0.0, "U": 0.89}, "threshold_shift_V": -1.631, "largest_force_left_eV_per_angstrom": 0.483, "dopants": {"Mg": {"effective_coordination_number": 4.6, "oxygen_bond_angstrom": 2.05, "share_of_its_oxygens_on_Si": 0.3, "share_of_its_oxygens_on_Hf": 0.6}, "U": {"effective_coordination_number": 4.16, "oxygen_bond_angstrom": 1.986, "share_of_its_oxygens_on_Si": 0.37, "share_of_its_oxygens_on_Hf": 0.37}}, "Si_O_Si_bridges": 41, "oxygens_on_one_Si": 14, "O_O_bonds": 0}, "structure_from_the_learned_potentials": {"cell_angstrom": [10.5, 10.5, 29.0], "elements": "O O Si O O O O Si Si O O Si O O O Si O O Si Si Si O O Si O O O Si O O Si Si O O O O O Si Si O O O Si Si O O Si O O Si O O O O O O O O O Si O Si Si O O O O Si Si O O Si O Hf O Hf O Hf Hf O O Hf Hf O O O O Hf O O O O O O O Hf O Hf O Hf O Hf O O Hf O O Hf O O O Hf O Hf O O O O O Hf O O O Hf O O O O Hf Hf O Hf Hf Hf O O O Hf O O O O O Hf Mg O O U O U O O O U O Mg O O O Mg O U O O O O O Mg", "tags": "011101000101001110010010000011001100010010101110111010100001101011110111112211121121222211222112111112122111222222221111121112121221121222211222111111111111111111111111", "positions_angstrom": [[2.293, 9.936, 7.049], [4.83, 0.229, 10.166], [5.894, 9.568, 9.631], [2.975, 4.83, 10.947], [10.026, 10.475, 7.254], [10.27, 3.002, 12.363], [7.614, 9.796, 5.945], [3.198, 8.731, 6.454], [0.568, 2.601, 8.522], [7.947, 0.529, 15.057], [9.346, 1.275, 5.157], [7.062, 7.701, 15.426], [1.461, 1.271, 8.53], [9.196, 4.045, 5.289], [6.286, 6.646, 14.449], [6.49, 6.622, 9.551], [8.529, 7.92, 14.688], [6.15, 9.936, 8.101], [1.002, 10.329, 7.948], [9.371, 7.26, 10.533], [3.392, 6.002, 7.331], [3.493, 7.612, 7.607], [0.228, 0.545, 13.973], [0.441, 7.893, 5.654], [5.853, 1.203, 6.139], [0.282, 7.858, 7.296], [1.754, 5.787, 7.397], [6.083, 5.442, 6.596], [8.032, 7.088, 9.659], [5.752, 2.662, 11.131], [0.398, 6.431, 8.106], [9.341, 2.633, 6.078], [8.122, 3.625, 11.073], [3.655, 2.559, 9.684], [2.081, 8.043, 5.382], [0.166, 2.857, 6.98], [4.703, 9.292, 5.973], [3.006, 4.031, 9.537], [6.062, 10.117, 6.484], [10.09, 9.16, 5.073], [5.098, 4.619, 18.036], [6.029, 2.026, 8.6], [2.541, 4.999, 12.54], [9.2, 10.286, 5.849], [1.188, 9.407, 9.292], [1.49, 3.82, 9.055], [9.367, 2.587, 11.106], [9.614, 5.577, 7.51], [6.074, 2.463, 17.051], [5.086, 3.679, 16.721], [9.859, 2.61, 9.565], [6.267, 6.156, 8.039], [9.798, 2.63, 15.627], [4.55, 5.86, 6.129], [3.545, 5.951, 13.341], [10.116, 6.56, 5.142], [7.469, 5.895, 5.823], [5.995, 3.833, 6.6], [8.076, 2.392, 7.057], [5.074, 1.854, 9.888], [5.583, 7.975, 9.873], [9.087, 5.544, 5.934], [6.613, 4.037, 11.392], [3.85, 4.76, 8.3], [8.074, 9.652, 12.762], [9.632, 8.881, 10.784], [7.281, 9.912, 10.314], [8.533, 10.002, 11.276], [6.465, 2.39, 7.082], [6.387, 4.432, 12.925], [0.15, 6.663, 9.689], [6.734, 5.075, 14.361], [6.644, 4.479, 20.269], [6.951, 8.641, 18.644], [4.824, 0.471, 21.918], [8.316, 1.733, 23.496], [3.694, 1.381, 18.619], [1.528, 5.786, 19.741], [0.609, 2.5, 14.099], [6.562, 2.884, 23.925], [8.48, 9.705, 17.71], [3.074, 8.65, 18.442], [10.062, 4.319, 22.394], [10.152, 5.055, 20.171], [4.824, 5.721, 21.912], [10.069, 0.442, 23.871], [1.313, 0.476, 21.913], [4.818, 6.98, 23.494], [1.093, 7.646, 18.338], [8.33, 5.033, 14.676], [10.072, 8.134, 23.924], [8.32, 8.449, 22.11], [4.821, 8.448, 22.105], [6.578, 9.658, 20.296], [9.11, 6.579, 11.961], [4.817, 1.733, 23.497], [5.028, 9.291, 18.274], [4.825, 5.603, 19.781], [1.7, 7.524, 15.063], [7.043, 2.99, 18.713], [2.772, 9.422, 13.3], [1.314, 1.734, 23.495], [3.319, 6.97, 19.604], [1.313, 3.2, 22.104], [1.316, 6.984, 23.49], [3.139, 9.646, 20.174], [6.373, 6.901, 19.526], [9.38, 0.954, 16.863], [6.573, 0.443, 23.868], [4.816, 3.195, 22.102], [3.066, 5.691, 23.856], [10.069, 9.571, 22.397], [8.312, 5.726, 21.913], [3.065, 4.314, 22.391], [8.314, 3.2, 22.106], [1.308, 5.724, 21.91], [5.206, 1.525, 14.129], [3.04, 4.55, 20.281], [10.385, 9.503, 16.034], [9.781, 8.048, 17.397], [2.754, 7.906, 11.201], [3.066, 8.131, 23.922], [8.255, 4.662, 18.086], [2.526, 1.461, 17.118], [6.118, 1.846, 19.938], [6.567, 5.691, 23.87], [3.435, 7.026, 16.974], [6.566, 8.133, 23.927], [4.895, 0.344, 19.824], [6.572, 9.566, 22.399], [8.324, 0.476, 21.915], [1.63, 9.8, 14.894], [8.272, 5.778, 19.734], [6.565, 4.318, 22.396], [1.031, 5.696, 12.709], [10.064, 2.885, 23.924], [3.066, 0.442, 23.864], [8.318, 6.981, 23.498], [3.065, 2.883, 23.922], [1.637, 4.881, 17.928], [5.348, 9.335, 12.799], [1.319, 8.451, 22.1], [10.063, 5.692, 23.866], [3.07, 9.567, 22.397], [9.331, 9.714, 14.235], [10.119, 6.409, 16.283], [2.283, 1.399, 15.007], [6.371, 0.004, 13.925], [8.582, 1.913, 18.297], [2.044, 5.924, 16.24], [7.459, 7.353, 16.938], [2.423, 3.507, 13.22], [5.674, 4.356, 15.359], [1.846, 9.49, 11.302], [0.237, 8.481, 13.28], [3.99, 7.812, 13.007], [2.611, 9.91, 16.747], [8.99, 1.024, 11.308], [1.422, 0.712, 11.435], [3.716, 2.682, 14.374], [6.168, 5.351, 10.514], [10.105, 6.638, 13.85], [8.874, 7.606, 19.178], [6.125, 8.999, 15.398], [0.688, 1.273, 17.613], [3.567, 3.258, 16.297], [0.958, 4.622, 15.192], [9.316, 4.484, 16.368]]}, "structure_after_r2SCAN": {"cell_angstrom": [10.5, 10.5, 29.0], "elements": "O O Si O O O O Si Si O O Si O O O Si O O Si Si Si O O Si O O O Si O O Si Si O O O O O Si Si O O O Si Si O O Si O O Si O O O O O O O O O Si O Si Si O O O O Si Si O O Si O Hf O Hf O Hf Hf O O Hf Hf O O O O Hf O O O O O O O Hf O Hf O Hf O Hf O O Hf O O Hf O O O Hf O Hf O O O O O Hf O O O Hf O O O O Hf Hf O Hf Hf Hf O O O Hf O O O O O Hf Mg O O U O U O O O U O Mg O O O Mg O U O O O O O Mg", "tags": "011101000101001110010010000011001100010010101110111010100001101011110111112211121121222211222112111112122111222222221111121112121221121222211222111111111111111111111111", "positions_angstrom": [[2.293, 9.936, 7.049], [4.875, 0.21, 10.192], [5.927, 9.551, 9.633], [3.21, 4.735, 10.901], [10.026, 10.475, 7.254], [10.38, 2.879, 12.347], [7.614, 9.796, 5.945], [3.198, 8.731, 6.454], [0.568, 2.601, 8.522], [8.346, 0.275, 15.277], [9.346, 1.275, 5.157], [7.652, 7.304, 15.554], [1.461, 1.271, 8.53], [9.196, 4.045, 5.289], [6.639, 6.324, 14.764], [6.516, 6.61, 9.552], [8.871, 7.651, 14.517], [6.15, 9.936, 8.101], [1.002, 10.329, 7.948], [9.406, 7.226, 10.568], [3.392, 6.002, 7.331], [3.493, 7.612, 7.607], [0.523, 0.273, 13.833], [0.441, 7.893, 5.654], [5.853, 1.203, 6.139], [0.282, 7.858, 7.296], [1.754, 5.787, 7.397], [6.083, 5.442, 6.596], [8.055, 7.074, 9.712], [5.707, 2.718, 11.111], [0.398, 6.431, 8.106], [9.341, 2.633, 6.078], [8.177, 3.52, 11.054], [3.645, 2.473, 9.592], [2.081, 8.043, 5.382], [0.166, 2.857, 6.98], [4.703, 9.292, 5.973], [3.041, 3.964, 9.49], [6.062, 10.117, 6.484], [10.09, 9.16, 5.073], [5.725, 4.078, 17.923], [6.029, 2.026, 8.6], [2.774, 4.712, 12.473], [9.2, 10.286, 5.849], [1.148, 9.376, 9.263], [1.49, 3.816, 9.09], [9.419, 2.479, 11.121], [9.614, 5.577, 7.51], [6.453, 1.848, 16.906], [5.613, 3.187, 16.568], [9.873, 2.518, 9.57], [6.267, 6.156, 8.039], [10.227, 2.382, 15.575], [4.55, 5.86, 6.129], [3.737, 5.611, 13.408], [10.116, 6.56, 5.142], [7.469, 5.895, 5.823], [5.995, 3.833, 6.6], [8.076, 2.392, 7.057], [5.081, 1.841, 9.887], [5.596, 7.957, 9.867], [9.087, 5.544, 5.934], [6.69, 4.006, 11.351], [3.85, 4.76, 8.3], [8.006, 9.645, 12.929], [9.602, 8.821, 10.952], [7.292, 9.841, 10.377], [8.478, 9.948, 11.428], [6.465, 2.39, 7.082], [6.591, 4.458, 12.885], [0.173, 6.68, 9.682], [7.176, 4.838, 14.328], [7.217, 4.142, 20.11], [7.461, 8.333, 18.51], [5.41, 0.108, 21.763], [8.902, 1.37, 23.342], [4.174, 1.105, 18.527], [2.113, 5.464, 19.586], [0.895, 2.214, 13.95], [7.148, 2.521, 23.771], [9.089, 9.394, 17.743], [3.617, 8.334, 18.33], [10.649, 3.956, 22.24], [10.749, 4.724, 19.967], [5.41, 5.358, 21.758], [10.656, 0.08, 23.716], [1.899, 0.114, 21.759], [5.404, 6.618, 23.34], [1.67, 7.409, 18.234], [8.827, 4.876, 14.461], [10.658, 7.771, 23.769], [8.906, 8.086, 21.956], [5.407, 8.085, 21.951], [7.12, 9.326, 20.127], [9.292, 6.39, 11.949], [5.403, 1.37, 23.342], [5.541, 9.025, 18.142], [5.41, 5.222, 19.646], [2.329, 7.411, 14.793], [7.473, 2.676, 18.548], [2.945, 9.47, 13.104], [1.9, 1.371, 23.341], [3.939, 6.624, 19.372], [1.899, 2.838, 21.95], [1.902, 6.621, 23.336], [3.684, 9.305, 20.024], [6.91, 6.545, 19.275], [9.858, 0.672, 16.871], [7.159, 0.08, 23.714], [5.402, 2.832, 21.948], [3.652, 5.328, 23.702], [10.655, 9.208, 22.243], [8.898, 5.364, 21.759], [3.651, 3.951, 22.237], [8.9, 2.837, 21.952], [1.894, 5.361, 21.756], [5.648, 1.3, 13.908], [3.606, 4.217, 20.086], [10.803, 9.223, 15.91], [10.334, 7.778, 17.393], [2.731, 7.765, 11.242], [3.653, 7.768, 23.768], [8.796, 4.308, 17.945], [2.995, 1.235, 17.056], [6.64, 1.543, 19.815], [7.153, 5.329, 23.715], [3.963, 6.662, 16.724], [7.153, 7.77, 23.773], [5.426, 0.044, 19.697], [7.158, 9.204, 22.245], [8.91, 0.113, 21.761], [2.009, 9.634, 14.876], [8.86, 5.43, 19.602], [7.151, 3.955, 22.242], [1.284, 5.45, 12.556], [10.65, 2.522, 23.769], [3.653, 0.079, 23.71], [8.904, 6.618, 23.344], [3.652, 2.52, 23.767], [2.163, 4.717, 17.676], [5.348, 9.001, 13.82], [1.905, 8.088, 21.946], [10.649, 5.33, 23.712], [3.656, 9.204, 22.242], [9.592, 9.504, 14.164], [10.746, 6.25, 16.0], [2.589, 1.191, 14.921], [6.536, -0.251, 14.616], [9.055, 1.614, 18.277], [2.616, 5.635, 15.92], [8.35, 6.879, 16.924], [2.692, 3.175, 13.013], [6.45, 3.838, 15.348], [1.896, 9.409, 11.25], [0.48, 8.156, 13.166], [3.8, 7.624, 13.246], [3.154, 9.716, 16.608], [9.027, 0.935, 11.365], [1.556, 0.661, 11.319], [4.017, 2.313, 14.134], [6.237, 5.319, 10.491], [10.404, 6.366, 13.732], [9.471, 7.272, 19.146], [6.88, 8.658, 15.967], [1.184, 0.977, 17.568], [4.075, 2.984, 16.063], [1.407, 4.382, 14.964], [9.84, 4.233, 16.27]]}, "run_times": ["melt and quench of 2 cells with the learned potential PET-MAD, 64 runs (168 atoms): 2,465 to 4,937 s each on 4 vCPUs (AMD EPYC, Intel Xeon).", "r²SCAN relaxation, 128 runs (168 atoms): 427 to 2,432 s each on 16 vCPUs (AMD EPYC, Intel Xeon).", "HSE06 single point, 4 runs (168 atoms): 837 to 1,033 s each on 16 vCPUs (AMD EPYC)."]}